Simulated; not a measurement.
{"material": "amorphous Ge₃₁As₁₄Se₅₅", "nominal_atomic_percent": {"As": 14.0, "Ge": 31.0, "Se": 55.0}, "how_its_cells_were_made": "A learned potential (a NEP) cooled 6 melts of about 100 atoms (starting temperature 1200 K) at 0.7 K/ps, under 0.3 GPa, and another, PET-MAD, annealed them. VASP, in r²SCAN+rVV10 without spin, then relaxed each glass's atoms and volume at 0 K. The melts were cooled under a load, which was chosen to bring six trial glasses near their measured densities. So fast a quench leaves more disorder than a real glass has, and the composition may really crystallise or unmix.", "cell": "Number 5 of 6. One cell's values scatter about the glass's.", "atoms_in_the_cell": {"As": 14, "Ge": 31, "Se": 55}, "structure": {"method": "A learned potential's quench, last relaxed in r²SCAN+rVV10 by our DFT code.", "cubic_cell_side_angstrom": 14.09, "positions_angstrom": {"As": [[5.49, 3.17, 8.55], [0.24, 8.7, 3.72], [0.24, 13.39, 12.77], [0.76, 9.2, 1.31], [7.13, 1.29, 3.55], [7.34, 7.49, 6.52], [0.03, 3.78, 9.52], [2.09, 7.7, 12.79], [8.25, 7.78, 4.13], [12.38, 2.79, 2.04], [4.96, 7.67, 5.77], [6.94, 13.08, 2.5], [2.48, 6.33, 10.67], [1.51, 10.65, 4.62]], "Ge": [[8.99, 6.78, 0.92], [9.89, 13.13, 5.65], [6.19, 0.42, 6.45], [12.3, 7.04, 7.9], [11.69, 0.83, 3.29], [7.61, 9.93, 6.5], [6.07, 8.19, 0.28], [5.14, 10.9, 8.97], [13.34, 11.77, 4.45], [4.78, 1.43, 2.81], [12.81, 10.52, 1.09], [1.49, 11.68, 8.12], [8.51, 12.38, 9.16], [8.11, 5.61, 11.97], [2.34, 0.85, 8.85], [0.36, 5.38, 2.86], [7.59, 3.69, 10.19], [13.84, 4.25, 13.4], [5.89, 7.17, 3.6], [5.0, 4.02, 5.15], [1.98, 11.71, 13.27], [5.63, 7.74, 10.84], [9.13, 0.79, 0.72], [13.56, 0.56, 6.51], [3.15, 1.1, 13.42], [11.57, 6.13, 4.95], [1.48, 4.15, 11.51], [10.34, 4.41, 2.22], [13.94, 0.28, 9.04], [12.48, 7.73, 11.02], [9.37, 1.29, 11.27]], "Se": [[10.71, 1.58, 13.26], [8.21, 2.7, 1.87], [7.13, 1.79, 11.69], [2.29, 11.06, 1.44], [1.57, 2.95, 7.84], [12.28, 6.5, 2.63], [7.26, 13.56, 0.14], [13.1, 5.25, 6.54], [6.8, 3.05, 6.51], [4.71, 9.08, 12.6], [13.82, 8.39, 9.15], [12.48, 12.56, 14.0], [8.13, 9.2, 0.47], [5.77, 4.85, 3.07], [3.42, 2.32, 4.59], [9.41, 10.51, 8.0], [9.74, 4.72, 4.63], [9.94, 2.97, 9.77], [4.01, 13.01, 12.93], [12.33, 12.33, 6.54], [3.24, 12.03, 9.7], [1.76, 6.85, 4.12], [13.06, 1.83, 10.6], [11.4, 9.68, 11.88], [5.7, 11.4, 6.72], [4.56, 2.47, 0.66], [10.71, 1.35, 5.38], [1.48, 9.69, 6.83], [4.71, 5.58, 11.11], [6.73, 11.66, 10.54], [10.15, 13.39, 2.26], [11.05, 6.3, 9.78], [7.94, 7.75, 10.78], [13.82, 3.35, 3.93], [8.48, 0.15, 7.63], [1.52, 4.98, 0.88], [4.56, 8.39, 2.08], [13.83, 13.8, 3.35], [4.51, 13.17, 2.81], [13.73, 6.83, 12.88], [8.03, 10.21, 4.19], [1.83, 13.52, 6.61], [4.58, 8.6, 8.91], [10.04, 13.1, 10.82], [11.22, 9.09, 0.03], [1.35, 9.83, 11.85], [6.68, 5.85, 0.03], [10.24, 5.86, 13.02], [11.68, 10.56, 3.22], [5.03, 0.85, 8.71], [1.03, 0.97, 0.29], [11.12, 8.18, 6.13], [3.15, 2.36, 11.33], [4.03, 5.63, 6.59], [13.8, 12.04, 9.69]]}}, "density": {"method": "The volume that VASP's r²SCAN+rVV10 gave after the learned potential's quench.", "known_error": "It was about 4% under the measured density in 32 chalcogenide glasses and films.", "g_per_cm3": 4.54}, "thermal_conductivity": {"method": "Calculated by the harmonic theory of Allen and Feldman, in r²SCAN+rVV10 without spin, by our plane-wave PAW DFT code. That relaxed the cell's atoms again at its volume, to 0.003 eV/Å, and found its force constants by perturbation theory, at 300 eV and Γ. They were interpolated to 4×4×4 wavevectors. The long-ranged forces of the Born charges are left out in this cell, and the levels there are smeared by 0.05 eV. A mode's diffusivity sums its couplings to the others by the heat flux, and we gave that sum's delta function a Gaussian's standard deviation of 0.42 meV, which is four spacings of the lower half of the modes. The modes have Bose–Einstein statistics, and the structure is frozen at every temperature. Anharmonicity, the long free paths of sound waves, any electrons' heat and a film's interfaces are left out.", "known_error": "It usually reads low, and it failed its check on changes. For about 35 chalcogenide glasses and films at room temperature, it gave a median of about 0.75 of the measured value, and 0.6 to 1.15 for eight in ten. Most bulk selenides read about 0.7, as did Ge₂Sb₂Te₅, the best-measured film, while one laboratory's films and two Te-rich glasses mostly read high. It followed the changes among bulk Ge–Ga–Se glasses, but among like tellurides it did worse than assuming none. Other temperatures are unchecked, and many such glasses soften or crystallise below 600 K.", "at_300_k_w_per_m_k": 0.17, "along_x_y_and_z_at_300_k_w_per_m_k": [0.132, 0.168, 0.21], "by_temperature_w_per_m_k": {"100 K": 0.152, "150 K": 0.162, "200 K": 0.166, "250 K": 0.169, "300 K": 0.17, "400 K": 0.171, "500 K": 0.172, "600 K": 0.172}, "notes_on_the_results": {"cautions": ["Its response to a field was very uneven, or off by over 10% by the program's estimate, so it was run again without the field."]}}, "run_times": ["r²SCAN+rVV10 relaxation, perturbation theory with a field and Allen–Feldman sums in our DFT code (100 atoms): 960 s on 16 vCPUs (AMD EPYC).", "r²SCAN+rVV10 relaxation, perturbation theory and Allen–Feldman sums in our DFT code (100 atoms): 948 s on 16 vCPUs (AMD EPYC)."]}